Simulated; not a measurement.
{"formula": "Al2SbAs", "space_group": "I-42d", "property": "point defect", "of": {"defect": "Al vacancy"}, "method": {"name": "HSE06 supercell at one k-point, with the atoms held where r²SCAN+rVV10 left them after a search in PBEsol, and corrected for its size", "program": "VASP 6.6.1, with our DFT code for the band gap and the permittivities, and pydefect 0.10.1 for the correction", "known_error": "This sort of defect wasn't checked systematically, but donors' levels deeper than 0.1 eV were 0.3 eV from measured ones on average, and anion vacancies' 0.5 eV."}, "notes": ["Charges from +1 to −3 were calculated, in a supercell of 48 atoms whose images lie 11.1 Å apart. There, at one mean-value k-point, away from Γ, VASP relaxed 31 defect structures with PBEsol, and then, with r²SCAN+rVV10, the best at each charge that the defect held. A relaxation stops, often at its first step in the second functional, once it is predicted to gain under 4 meV more in the first or 8 meV in the second, and that gain is counted. One that runs out of steps may have up to 50 meV left. The size correction (after Kumagai and Oba) uses a static permittivity of 11.0 to 11.1 by axis.", "At a charge of −1 or above, the vacancy's holes can bond the anions around it in many ways. So further starting structures brought those anions together, or moved one towards the empty site. The most promising new structures, if any, were also relaxed in r²SCAN+rVV10, and count where it finds them clearly lower. A still lower one isn't ruled out.", "The remaining notes are on the crystal's structure and ground state.", "The gap in r²SCAN+rVV10 is typically 20 to 30% too narrow, by our tests.", "With spin–orbit coupling a gap in r²SCAN+rVV10 is usually too narrow, so it needn't be nearer the real one than the gap without."], "caution": "Some of these results are doubtful; see the notes after them.", "structure": {"cell": {"a": 5.914, "c": 11.784}, "sites": [["Al", "8d", 0.2763, 0.25, 0.125], ["Sb", "4a", 0, 0, 0], ["As", "4b", 0, 0, 0.5]], "relaxed_in": "r²SCAN+rVV10", "starting_structure": "a calculated one from the Alexandria database"}, "values": {"host_band_gap_eV": 1.83, "stable_charges": [1, -1, -2, -3], "further_charges_may_be_stable": true, "transition_levels": [{"charges": "+1/-1", "above_valence_band_eV": 0.51, "below_conduction_band_eV": 1.32}, {"charges": "-1/-2", "above_valence_band_eV": 0.93, "below_conduction_band_eV": 0.9}, {"charges": "-2/-3", "above_valence_band_eV": 1.39, "below_conduction_band_eV": 0.44}]}, "ground_state": {"method": "r²SCAN+rVV10", "program": "our DFT code", "energy_above_hull_meV_per_atom": 18, "magnetic_order": "none"}, "notes_on_the_results": {"notes": ["VASP then ran HSE06 on five of the defect's structures and on the perfect cell, with the atoms held. Those are the states that were stable in r²SCAN or might become so, and the hybrid hasn't tested any other charge. The valence-band top is the perfect cell's highest level, moved by r²SCAN's step from its k-point to the true top, and the gap of 1.8 eV is HSE06's by our DFT code. These values leave out spin–orbit coupling, which narrows the ground state's gap by 0.14 eV.", "A hybrid can put a charge's structures and spins in another order than r²SCAN+rVV10 does, and tends to favour bonds between anions. So any other one that r²SCAN+rVV10 had relaxed was to be repeated too, if by r²SCAN+rVV10's differences of energy it would come within 0.2 eV of being stable in HSE06, or within 0.8 eV where it has more such bonds than r²SCAN+rVV10's choice. That added two runs, at a charge of 0 and −1, but none of them changes the stable states.", "As the Fermi level rises through the gap, the defect's charge goes from +1 to −1, then −2, then −3. (+1/−1) lies 0.51 eV above the valence-band top and 1.32 eV below the conduction-band bottom. It takes more than one electron at once, but there the charge 0 lies 0.01 eV higher, so near that a negative U isn't shown. (−1/−2) lies 0.93 eV above the valence-band top and 0.90 eV below the conduction-band bottom. (−2/−3) lies 1.39 eV above the valence-band top and 0.44 eV below the conduction-band bottom.", "Counting from the valence-band top, the study from r²SCAN+rVV10's energies, in the same gap, has (+1/0) at 0.49 eV; (0/−1) at 0.50 eV; (−1/−2) at 0.72 eV; (−2/−3) at 1.40 eV.", "At a charge of −3, its 2 nearest As (at first 2.47 Å away) move about 0.15 Å inwards, and its 2 nearest Sb (at first 2.65 Å away) move about 0.3 Å inwards. At a charge of −2, with one unpaired electron and 47% of the atoms' spin on one Sb, its 2 nearest As (at first 2.47 Å away) move about 0.2 Å inwards, and its 2 nearest Sb (at first 2.65 Å away) move about 0.25 Å inwards. At a charge of −1, with two unpaired electrons and 65% of the atoms' spin on two Sb and one As, its 2 nearest As (at first 2.47 Å away) move by up to 0.2 Å inwards, and its 2 nearest Sb (at first 2.65 Å away) move about 0.25 Å inwards. At a charge of +1, one Sb atom nearby moves 2.4 Å, into the empty site, and then has 2 As at 2.67 to 2.71 Å and 1 Sb at 2.86 Å.", "No charge more positive than +1 was calculated, though one was stable low in the gap for most such vacancies that we took further, so a level may be missing. Each charge's spin was chosen at a k-point that splits degenerate levels, and in PBEsol unless another came close there, so a higher one may be the true one. At a charge of +1 it has in effect become Sb on Al's site beside a vacancy of Sb. No barrier to that change was calculated, so a plain vacancy may persist, with other levels. Only the nearest neighbours are listed, so longer bonds may be left out."]}, "run_times": {"this_property": ["Our DFT code, r²SCAN single point, 2 runs (8 atoms): 6 s (75 k-points) and 6 s (200 k-points) on 4 vCPUs.", "Our DFT code, r²SCAN single point with band energies, 3 runs (8 atoms): from 7 s (75 k-points, bands at 49 k-points) to 8 s (5×5×5 k-mesh, bands at 4 k-points) on 4 vCPUs, summing to 22 s.", "Our DFT code, HSE06 single point with band energies (8 atoms, 75 k-points, bands at 2 k-points): 37 s on 16 vCPUs (AMD EPYC).", "Our DFT code, r²SCAN DFPT Γ-point phonons, permittivity and Born charges with their ground state (8 atoms, 75 k-points, 7×7×7 k-mesh for the density and further k-points of its own for the field's response): 34 s on 16 vCPUs (AMD EPYC).", "pydefect, finite-size charge corrections, 39 runs: 2 to 4 s each on 4 vCPUs, summing to 93 s.", "Its runs, timed or not, include those on the perfect crystal, and the semilocal search for the defect's structures."]}}